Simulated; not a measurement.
{"material": "amorphous As₅Te₈₀Se₁₅", "nominal_atomic_percent": {"As": 5.0, "Se": 15.0, "Te": 80.0}, "how_its_cells_were_made": "A learned potential (a NEP) cooled 6 melts of about 100 atoms (starting temperature 1200 K) at 0.7 K/ps, under 0.3 GPa, and another, PET-MAD, annealed them. VASP, in r²SCAN+rVV10 without spin, then relaxed each glass's atoms and volume at 0 K. The melts were cooled under a load, which was chosen to bring six trial glasses near their measured densities. So fast a quench leaves more disorder than a real glass has, and the composition may really crystallise or unmix.", "cell": "Number 1 of 6. One cell's values scatter about the glass's.", "atoms_in_the_cell": {"As": 4, "Se": 15, "Te": 78}, "structure": {"method": "A learned potential's quench, last relaxed in r²SCAN+rVV10 by our DFT code.", "cubic_cell_side_angstrom": 14.973, "positions_angstrom": {"As": [[14.06, 8.45, 7.15], [4.03, 1.54, 9.91], [3.59, 10.02, 13.37], [4.24, 1.2, 0.37]], "Se": [[4.45, 3.49, 8.58], [6.55, 3.31, 0.68], [1.99, 0.36, 14.93], [2.63, 14.15, 2.79], [2.78, 14.92, 6.82], [4.71, 9.35, 6.7], [9.84, 5.91, 11.64], [11.01, 12.87, 6.91], [5.28, 0.43, 13.32], [12.17, 9.68, 8.17], [10.13, 3.94, 8.82], [0.87, 9.97, 7.66], [14.25, 0.43, 5.29], [3.39, 8.05, 1.34], [13.65, 3.31, 3.73]], "Te": [[10.66, 5.66, 7.13], [0.74, 2.63, 0.51], [13.03, 0.34, 0.02], [1.59, 4.55, 6.3], [7.74, 4.62, 12.43], [8.23, 1.33, 0.81], [10.65, 2.57, 1.23], [2.79, 5.1, 10.79], [13.24, 13.1, 8.14], [13.96, 5.74, 9.21], [8.42, 10.75, 11.42], [6.26, 10.88, 8.07], [1.78, 7.29, 5.22], [1.93, 10.01, 3.64], [0.56, 2.77, 11.63], [9.21, 14.44, 8.37], [0.23, 9.51, 1.09], [14.15, 14.24, 12.68], [1.39, 3.09, 3.84], [1.49, 11.47, 14.39], [9.02, 7.93, 9.63], [9.34, 1.87, 11.76], [8.24, 12.7, 5.12], [7.15, 2.06, 5.12], [13.01, 6.24, 13.62], [8.97, 13.19, 2.42], [13.3, 0.85, 7.6], [13.68, 4.75, 6.6], [9.98, 1.77, 5.88], [7.21, 0.94, 10.0], [11.63, 3.09, 13.5], [4.52, 11.69, 11.5], [9.97, 13.73, 14.26], [0.79, 8.74, 11.2], [12.22, 14.52, 3.86], [1.7, 6.63, 12.91], [5.62, 6.95, 0.59], [14.97, 11.62, 4.83], [8.37, 5.18, 0.18], [1.42, 1.61, 9.26], [4.31, 11.5, 0.43], [5.16, 14.42, 2.19], [4.92, 7.05, 10.72], [7.6, 13.04, 12.75], [4.43, 2.73, 3.8], [7.25, 10.93, 0.13], [10.91, 7.57, 2.17], [12.94, 9.66, 4.99], [13.54, 7.27, 3.01], [10.67, 4.06, 4.59], [7.76, 8.69, 1.84], [13.98, 13.45, 2.06], [7.1, 3.86, 8.91], [13.47, 4.74, 1.58], [12.56, 12.0, 11.88], [6.29, 14.47, 5.93], [2.85, 12.95, 5.03], [11.37, 11.35, 14.38], [13.69, 8.97, 13.63], [11.06, 14.94, 10.39], [6.02, 8.98, 4.47], [7.74, 5.01, 3.86], [6.84, 9.02, 13.02], [1.11, 12.63, 10.1], [2.12, 6.02, 2.44], [2.39, 8.28, 8.91], [4.24, 2.75, 12.27], [2.85, 13.82, 12.03], [3.26, 12.94, 8.38], [11.61, 8.86, 10.52], [2.91, 4.38, 0.15], [10.4, 7.19, 14.01], [6.23, 6.61, 8.31], [8.74, 9.85, 7.5], [4.91, 5.41, 4.02], [8.11, 7.37, 5.55], [13.03, 3.44, 10.5], [10.22, 10.49, 2.47]]}}, "density": {"method": "The volume that VASP's r²SCAN+rVV10 gave after the learned potential's quench.", "known_error": "It was about 4% under the measured density in 32 chalcogenide glasses and films.", "g_per_cm3": 5.66}, "thermal_conductivity": {"method": "Calculated by the harmonic theory of Allen and Feldman, in r²SCAN+rVV10 without spin, by our plane-wave PAW DFT code. That relaxed the cell's atoms again at its volume, to 0.003 eV/Å, and found its force constants by perturbation theory, at 300 eV and Γ. They were interpolated to 4×4×4 wavevectors. The long-ranged forces of the Born charges are left out in this cell, where the filled and empty levels at that k-point, which may be a defect's, lie within 0.5 eV, and the levels there are smeared by 0.05 eV. A mode's diffusivity sums its couplings to the others by the heat flux, and we gave that sum's delta function a Gaussian's standard deviation of 0.27 meV, which is four spacings of the lower half of the modes. The modes have Bose–Einstein statistics, and the structure is frozen at every temperature. Anharmonicity, the long free paths of sound waves, any electrons' heat and a film's interfaces are left out.", "known_error": "It usually reads low, and it failed its check on changes. For about 35 chalcogenide glasses and films at room temperature, it gave a median of about 0.75 of the measured value, and 0.6 to 1.15 for eight in ten. Most bulk selenides read about 0.7, as did Ge₂Sb₂Te₅, the best-measured film, while one laboratory's films and two Te-rich glasses mostly read high. It followed the changes among bulk Ge–Ga–Se glasses, but among like tellurides it did worse than assuming none. Other temperatures are unchecked, and many such glasses soften or crystallise below 600 K.", "cautions": ["Some of these results are doubtful; see the notes after them."], "at_300_k_w_per_m_k": 0.146, "along_x_y_and_z_at_300_k_w_per_m_k": [0.155, 0.14, 0.144], "by_temperature_w_per_m_k": {"100 K": 0.139, "150 K": 0.143, "200 K": 0.145, "250 K": 0.146, "300 K": 0.146, "400 K": 0.147, "500 K": 0.147, "600 K": 0.147}, "notes_on_the_results": {"cautions": ["In this cell, some interpolated modes away from Γ are imaginary, and are left out."]}}, "run_times": ["r²SCAN+rVV10 relaxation, perturbation theory and Allen–Feldman sums in our DFT code (97 atoms): 3,604 s on 16 vCPUs (AMD EPYC)."]}